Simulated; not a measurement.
{"formula": "Cu3PSe4", "space_group": "I-42m", "property": "point defect", "of": {"defect": "Zn on Cu's site", "site": ["Cu", "4d", 0, 0.5, 0.25]}, "method": {"name": "HSE06 supercell at one k-point, with the atoms held where r²SCAN left them after a search in PBEsol, and corrected for its size", "program": "VASP 6.6.1, with our DFT code for the band gap and the permittivities, and pydefect 0.10.1 for the correction"}, "notes": ["Only the nearest neighbours are listed, so longer bonds may be left out.", "A shallow level's depth isn't the hybrid's own, since the model takes its mass and permittivity from the study in r²SCAN.", "The remaining notes are on the crystal's structure and ground state.", "r²SCAN puts Cu's and Ag's filled d levels too high, so such a compound's gap is typically 0.6 to 1.1 eV too narrow, and can close."], "caution": "Some of these results are doubtful; see the notes after them.", "values": {"host_band_gap_eV": 0.95, "stable_charges": [1, 0], "further_charges_may_be_stable": true, "transition_levels": [{"charges": "+1/0", "above_valence_band_eV": 0.92, "below_conduction_band_eV": 0.03, "kind": "shallow donor"}]}, "structure": {"cell": {"a": 5.497, "c": 10.826}, "sites": [["Cu", "2a", 0, 0, 0], ["Cu", "4d", 0, 0.5, 0.25], ["P", "2b", 0, 0, 0.5], ["Se", "8i", 0.239, 0.239, 0.3767]], "relaxed_in": "r²SCAN", "starting_structure": "a calculated one from the Open Quantum Materials Database"}, "ground_state": {"method": "r²SCAN", "program": "our DFT code", "energy_above_hull_meV_per_atom": 0, "magnetic_order": "none"}, "notes_on_the_results": {"notes": ["Charges from +1 to −1 were calculated, in a supercell of 48 atoms whose images lie 10.2 Å apart. There, at one mean-value k-point, away from Γ, VASP relaxed eleven defect structures with PBEsol, and then, with r²SCAN, the best at each charge that the defect held. A relaxation stops, often at its first step in the second functional, once it is predicted to gain under 4 meV more in the first or 8 meV in the second, and that gain is counted. One that runs out of steps may have up to 50 meV left. The size correction (after Kumagai and Oba) uses a static permittivity of 14.1 to 14.2 by axis, from our DFT code's perturbation theory with r²SCAN. That functional gives this crystal a direct gap of only 0.28 eV, so the permittivity is a rough one, from a coarse k-mesh that avoids the points of high symmetry. Of two sites it is on the one that is lowest at a charge of +1, by 0.02 eV in PBEsol. Its other charges were started only there, and on another site its levels may differ.", "VASP then ran HSE06 on three of the defect's structures and on the perfect cell, with the atoms held. Those are the states that were stable in r²SCAN or might become so, and the hybrid hasn't tested any other charge. The valence-band top is the perfect cell's highest level, moved by r²SCAN's step from its k-point to the true top, and the gap of 1.0 eV is HSE06's by our DFT code.", "As the Fermi level rises through the gap, the defect's charge goes from +1 to 0. (+1/0) is shallow: no deeper state of its electron was found, and a hydrogen-like model with a calculated band mass of 0.38 free-electron masses binds it by roughly 0.025 eV. No negative state was found to be stable in the gap (though the crossing (+1/−1) lies only 0.32 eV inside the conduction band).", "Counting from the valence-band top, the study from r²SCAN's energies, in the same gap, has (+1/0) shallow, about 0.025 eV from the conduction-band bottom by a hydrogen-like model.", "At a charge of +1, it has 4 Se at 2.45 Å, where Cu had 4 Se at 2.38 Å.", "At a charge of −1 the extra electrons spread widely from each of the search's usual starting structures that settled in PBEsol, whose conduction band lies too low. So four distorted starting structures were relaxed again at a k-point where that band lies 0.29 eV higher. None gave a settled structure with those electrons localised in the gap. A DX centre isn't ruled out.", "Another form of this crystal is 4 meV per atom lower, so this one may be unstable to a distortion that this supercell can't hold."], "on_the_method": {"known_error": "Twenty donors' levels were 0.13 eV from measured ones on average, but the eight deeper than 0.1 eV were 0.3 off and the worst 1.2."}}, "run_times": {"this_property": ["Our DFT code, r²SCAN single point (8 atoms, 75 k-points): 7 s on 4 vCPUs (AMD EPYC).", "Our DFT code, HSE06 single point with band energies (8 atoms, 5×5×5 k-mesh, bands at 3 k-points): 78 s on 16 vCPUs (AMD EPYC).", "Our DFT code, HSE06 single point (8 atoms, 5×5×5 k-mesh): 36 s on 16 vCPUs (AMD EPYC).", "Our DFT code, r²SCAN single point with band energies (8 atoms, 147 k-points, bands at 4 k-points): 11 s on 4 vCPUs (AMD EPYC).", "Our DFT code, r²SCAN DFPT permittivity and Born charges with their ground state (8 atoms, 75 k-points): 13 min on 4 vCPUs (AMD EPYC).", "Our DFT code, r²SCAN DFPT Γ-point phonons with their ground state (8 atoms, 75 k-points): 15 min on 16 vCPUs (AMD EPYC).", "pydefect, finite-size charge corrections, 13 runs: 2 s each on 4 vCPUs, summing to 26 s.", "Its runs, timed or not, include those on the perfect crystal, and the semilocal search for the defect's structures."]}}